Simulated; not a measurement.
{"formula": "C6H4FeN3O4S", "space_group": "P-1", "property": "relaxed structure and formation energy", "method": {"name": "r²SCAN+rVV10", "program": "dft", "known_error": "On molecular and organic crystals with hydrogen in our tests, none with a Hubbard U, it put 14 formation energies 0.1 eV per atom below their measured enthalpies, and made volumes 5% too small, on average. Its competing phases and elements may have used any of our builds. Put on one zero, their energies agreed within 0.13 meV per atom in nine of ten, but about one magnetic run in fifty ended in another state."}, "notes": ["The hull is built from a list of measured and predicted phases of these elements, in the same method. Most of those were relaxed by a learned potential and then loosely by DFT, which in a few left the potential's cell as it was.", "In our tests the cohesive energies of 22 transition metals missed by 0.4 eV per atom on average, and a compound carries its elements' errors in proportion.", "The formation energy leaves out zero-point energy, which matters with so much hydrogen.", "The cohesive energy is relative to free atoms, and not to free molecules.", "An organic compound can lie far above the hull and still keep, since its bonds change only over high barriers.", "The groups are judged by their atoms' distances, and leave out bonds to metals.", "A label such as C1 counts that element's sites, in the structure's order.", "Our list of phases has no other structure of this formula, so none was compared.", "Without a U, the gap in r²SCAN+rVV10 of a compound with moments on an open d shell can be several times too narrow.", "r²SCAN+rVV10 can choose the wrong magnetic order, or give one to a crystal that really has none."], "caution": "Some of these results are doubtful; see the notes after them.", "structure": {"cell": {"a": 6.471, "b": 8.079, "c": 9.381, "alpha": 74.91, "beta": 72.03, "gamma": 78.02}, "sites": [["Fe", "2i", 0.0795, 0.1519, 0.471], ["C", "2i", 0.2475, 0.2967, 0.8864], ["C", "2i", 0.2645, 0.1262, 0.8757], ["C", "2i", 0.3439, 0.8879, 0.2312], ["C", "2i", 0.3556, 0.719, 0.2168], ["C", "2i", 0.4397, 0.37, 0.84], ["C", "2i", 0.4664, 0.0334, 0.8176], ["O", "2i", 0.1733, 0.5227, 0.5782], ["O", "2i", 0.2484, 0.6381, 0.8753], ["O", "2i", 0.3988, 0.3991, 0.1648], ["O", "2i", 0.4962, 0.2102, 0.4596], ["N", "2i", 0.083, 0.6638, 0.5601], ["N", "2i", 0.331, 0.1667, 0.4694], ["N", "2i", 0.4284, 0.5485, 0.8508], ["H", "2i", 0.0915, 0.3703, 0.9313], ["H", "2i", 0.1186, 0.064, 0.9117], ["H", "2i", 0.2107, 0.6558, 0.2506], ["H", "2i", 0.4764, 0.8998, 0.8116], ["S", "2i", 0.0807, 0.0047, 0.299]], "relaxed_in": "r²SCAN+rVV10", "before_relaxation": {"source": "a measured one from the Crystallography Open Database", "space_group": "P-1", "cell": {"a": 6.606, "b": 8.199, "c": 9.642, "alpha": 75.65, "beta": 71.7, "gamma": 78.57}, "sites": [["Fe", "2i", 0.0763, 0.1515, 0.4711], ["C", "2i", 0.2541, 0.2771, 0.8881], ["C", "2i", 0.2757, 0.1107, 0.8768], ["C", "2i", 0.3427, 0.8923, 0.2324], ["C", "2i", 0.3608, 0.7257, 0.2176], ["C", "2i", 0.4376, 0.3555, 0.8416], ["C", "2i", 0.4759, 0.0239, 0.8175], ["O", "2i", 0.1692, 0.5289, 0.581], ["O", "2i", 0.2397, 0.6164, 0.8814], ["O", "2i", 0.4126, 0.4078, 0.1665], ["O", "2i", 0.4885, 0.2106, 0.4623], ["N", "2i", 0.0832, 0.6681, 0.5602], ["N", "2i", 0.3253, 0.1693, 0.4695], ["N", "2i", 0.4194, 0.5337, 0.8522], ["H", "2i", 0.1197, 0.3354, 0.926], ["H", "2i", 0.1545, 0.0549, 0.9093], ["H", "2i", 0.2399, 0.67, 0.2469], ["H", "2i", 0.4885, 0.9107, 0.8113], ["S", "2i", 0.0799, 0.0019, 0.3011]]}}, "values": {"formation_energy_eV_per_atom": -0.104, "energy_above_hull_meV_per_atom": 565, "cohesive_energy_eV_per_atom": 4.81, "band_gap_eV": 1.6, "gap_is_direct": true, "least_direct_gap_eV": 1.6, "density_g_per_cm3": 2.01, "volume_Å3_per_atom": 11.74, "magnetic_order": "antiferromagnetic", "kind_of_order_is_decided_in_this_method": true, "net_moment_μB_per_formula_unit": 0.0, "covalent_groups_of_non_metals_per_formula_unit": {"C6H4NO2S": 1, "NO": 2}, "dimensions_of_bonding": 0, "is_polar": false, "nearest_neighbours_Å": {"C–H": 1.08, "O–N": 1.16, "C–C": 1.39, "Fe–N": 1.65, "C–S": 1.78}, "neighbours": {"Fe": "2 N at 1.65 Å (116° apart), 2 S at 2.24 and 2.25 Å and 1 Fe at 2.72 Å [FeN₂S₂ tetrahedron, angles 105 to 116°]", "C1, C2, C4 and C6": "1 H at 1.08 Å and 2 C at 1.39 to 1.40 Å (C–C–C 118 to 121°)", "C3": "2 C at 1.39 and 1.40 Å (120° apart) and 1 S at 1.78 Å", "C5": "2 C at 1.39 Å and 1 N at 1.46 Å", "O1, O2, O3 and O4": "1 N at 1.16 to 1.23 Å", "N1 and N2": "1 O at 1.16 Å and 1 Fe at 1.65 Å (O–N–Fe 167 to 170°)", "N3": "2 O at 1.23 Å (124° apart) and 1 C at 1.46 Å", "H1, H2, H3 and H4": "1 C at 1.08 Å", "S": "1 C at 1.78 Å and 2 Fe at 2.24 and 2.25 Å"}, "lowest_mixture_of_other_formulas": [{"formula": "C3H3O3N3", "space_group": "C2/c", "share_of_atoms": 0.447, "formation_energy_eV_per_atom": -0.711, "structure_is_from": "the Materials Project"}, {"formula": "NH4HCO3", "space_group": "Pccn", "share_of_atoms": 0.197, "formation_energy_eV_per_atom": -0.965, "structure_is_from": "the Materials Project"}, {"formula": "C", "share_of_atoms": 0.184}, {"formula": "FeS2", "space_group": "Pnnm", "share_of_atoms": 0.079, "formation_energy_eV_per_atom": -0.57, "structure_is_from": "the Materials Project"}, {"formula": "Fe2O3", "space_group": "R-3c", "share_of_atoms": 0.066, "formation_energy_eV_per_atom": -1.735, "structure_is_from": "the Materials Project"}, {"formula": "N2", "space_group": "P4_2/mnm", "share_of_atoms": 0.026, "formation_energy_eV_per_atom": -0.047, "structure_is_from": "the Materials Project"}], "energy_above_that_mixture_meV_per_atom": 565}, "measured": ["Measured at 200 K: a = 6.606 Å, b = 8.199 Å, c = 9.642 Å, α = 75.65°, β = 71.70° and γ = 78.57° (Sanina et al., New Journal of Chemistry, 2014; COD 7053950). The relaxed volume is 6.3% smaller. In the measured cell, the relaxed fractional coordinates put every atom but H within 0.19 Å of its measured place, and every H within 0.32 Å. A measured place of H is often rough, above all where it was found with X-rays, which hardly see H and put it too near the atom that it is bonded to.", "Measured: volume 12.53 Å³/atom (200 K, diffraction)."], "notes_on_the_results": {"notes": ["DFT reaches this structure both by itself and after a learned potential has taken the relaxation's first steps. No distortion of lower symmetry was looked for, except any that an order of spins or orbitals brings, so the crystal may be unstable against one.", "Some of its opposed spins lie within one molecule or ion, so they may only be paired there, with no long-range order.", "Its volume ends 6% smaller than in the measured structure from which it began. The calculation leaves out thermal and zero-point expansion.", "The strongest bonds, judged by their lengths, form separate Fe₂C₁₂O₈N₆H₈S₂ groups, and the shortest contact between those is H–H at 2.09 Å. Between atoms other than H it is O–N at 2.84 Å.", "The formation energy is relative to ferromagnetic bcc Fe, graphite, O₂ molecules, N₂ molecules, H₂ molecules and orthorhombic S₈.", "The FeS₂ in the mixture lies 7 meV per atom below its usual form, which is in space group Pa-3 (COD 7700358).", "The band gap is direct, at the zone-boundary point k = (0.5, 0.5, 0.5). The conduction bands are as low at a point near k = (0.53, 0.4, 0.32), to within 0.01 eV. Here k is in the reciprocal axes of the conventional cell."]}, "run_times": {"relaxation_and_ground_state": ["The learned potential PET-OMat, first guess at the structure, which DFT may not use (38 atoms): 31 s on 4 vCPUs (AMD EPYC).", "r²SCAN+rVV10 single point, 32 runs: from 6 s (38 atoms, 24 k-points, light settings) to 51 s (76 atoms, 60 k-points, spin-polarised, light settings) on 16 vCPUs, summing to 12 min.", "r²SCAN+rVV10 relaxation, 12 runs: from 13 s (38 atoms, 24 k-points, spin-polarised, 2 steps) to 3.0 min (38 atoms, 96 k-points, spin-polarised, 9 steps) on 16 vCPUs (AMD EPYC), summing to 11 min.", "r²SCAN+rVV10 single point with band energies, 3 runs (38 atoms, 96 k-points, spin-polarised): from 97 s (bands at 24 k-points) to 2.1 min (bands at 91 k-points) on 16 vCPUs (AMD EPYC), summing to 5.4 min.", "Together these used 7.6 vCPU-hours."]}}